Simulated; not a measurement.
{"formula": "C12H12HgN6O8", "space_group": "P-1", "property": "relaxed structure and formation energy", "method": {"name": "r²SCAN+rVV10", "program": "dft", "known_error": "On molecular and organic crystals with hydrogen in our tests, none with a Hubbard U, it put 14 formation energies 0.1 eV per atom below their measured enthalpies, and made volumes 5% too small, on average. Its competing phases and elements may have used any of our builds. Put on one zero, their energies agreed within 0.13 meV per atom in nine of ten, but about one magnetic run in fifty ended in another state."}, "notes": ["The values with spin–orbit coupling rest on a further run, with no atom moved. All the others leave it out.", "The hull is built from a list of measured and predicted phases of these elements, in the same method. Most of those were relaxed by a learned potential and then loosely by DFT, which in a few left the potential's cell as it was.", "The formation energy leaves out zero-point energy, which matters with so much hydrogen, and in our tests those of compounds rich in N–H bonds lay 0.06 to 0.19 eV per atom below their measured enthalpies.", "The cohesive energy is relative to free atoms, and not to free molecules.", "An organic compound can lie far above the hull and still keep, since its bonds change only over high barriers.", "The groups are judged by their atoms' distances, and leave out bonds to metals.", "A label such as C1 counts that element's sites, in the structure's order.", "Our list of phases has no other structure of this formula, so none was compared.", "In a crystal of molecules, the gap in r²SCAN+rVV10 was typically 35 to 45% narrower than by G₀W₀ in our tests."], "structure": {"cell": {"a": 6.455, "b": 9.558, "c": 13.491, "alpha": 74.13, "beta": 86.84, "gamma": 73.84}, "sites": [["Hg", "2i", 0.2285, 0.2464, 0.2256], ["C", "2i", 0.0174, 0.3011, 0.9042], ["C", "2i", 0.0885, 0.8394, 0.9025], ["C", "2i", 0.1183, 0.302, 0.9921], ["C", "2i", 0.1435, 0.7724, 0.085], ["C", "2i", 0.1963, 0.8443, 0.9871], ["C", "2i", 0.2039, 0.0701, 0.5644], ["C", "2i", 0.1972, 0.1933, 0.601], ["C", "2i", 0.2296, 0.0848, 0.4596], ["C", "2i", 0.2273, 0.3242, 0.5333], ["C", "2i", 0.2553, 0.3304, 0.4298], ["C", "2i", 0.2968, 0.4641, 0.3506], ["C", "2i", 0.2896, 0.3812, 0.9891], ["O", "2i", 0.181, 0.5255, 0.6893], ["O", "2i", 0.1873, 0.7413, 0.7105], ["O", "2i", 0.2522, 0.9434, 0.2725], ["O", "2i", 0.2644, 0.6952, 0.562], ["O", "2i", 0.3256, 0.4597, 0.2595], ["O", "2i", 0.3742, 0.3752, 0.072], ["O", "2i", 0.4757, 0.2135, 0.776], ["O", "2i", 0.475, 0.9793, 0.8006], ["N", "2i", 0.0643, 0.2329, 0.0866], ["N", "2i", 0.212, 0.6541, 0.6537], ["N", "2i", 0.252, 0.2127, 0.3943], ["N", "2i", 0.3059, 0.5832, 0.3809], ["N", "2i", 0.3454, 0.4559, 0.8992], ["N", "2i", 0.4341, 0.9162, 0.2318], ["H", "2i", 0.0607, 0.3578, 0.8283], ["H", "2i", 0.1258, 0.8929, 0.8247], ["H", "2i", 0.2278, 0.7715, 0.1524], ["H", "2i", 0.1717, 0.1877, 0.6819], ["H", "2i", 0.1888, 0.9637, 0.6147], ["H", "2i", 0.2309, -0.0064, 0.4263], ["H", "2i", 0.2281, 0.4186, 0.5631], ["H", "2i", 0.2866, 0.5916, 0.4545], ["H", "2i", 0.2799, 0.4636, 0.8303], ["H", "2i", 0.3528, 0.6667, 0.328], ["H", "2i", 0.32, 0.9036, 0.974], ["H", "2i", 0.4577, 0.513, 0.8988]], "relaxed_in": "r²SCAN+rVV10", "before_relaxation": {"source": "a measured one from the Crystallography Open Database", "space_group": "P-1", "cell": {"a": 6.659, "b": 9.537, "c": 13.695, "alpha": 73.83, "beta": 86.71, "gamma": 75.4}, "sites": [["Hg", "2i", 0.2147, 0.2552, 0.2239], ["C", "2i", 0.0261, 0.2928, 0.9106], ["C", "2i", 0.0954, 0.8315, 0.898], ["C", "2i", 0.118, 0.3016, 0.9957], ["C", "2i", 0.1337, 0.7801, 0.077], ["C", "2i", 0.194, 0.8429, 0.9805], ["C", "2i", 0.2172, 0.0675, 0.5571], ["C", "2i", 0.2185, 0.1877, 0.5942], ["C", "2i", 0.2296, 0.0872, 0.4529], ["C", "2i", 0.2394, 0.3221, 0.5278], ["C", "2i", 0.2532, 0.3347, 0.4245], ["C", "2i", 0.2823, 0.4735, 0.3451], ["C", "2i", 0.2895, 0.3808, 0.9914], ["O", "2i", 0.184, 0.5171, 0.6905], ["O", "2i", 0.1942, 0.7328, 0.7078], ["O", "2i", 0.2536, 0.9384, 0.2665], ["O", "2i", 0.2689, 0.6836, 0.5632], ["O", "2i", 0.3031, 0.4726, 0.2553], ["O", "2i", 0.3655, 0.3808, 0.0722], ["O", "2i", 0.4783, 0.192, 0.7907], ["O", "2i", 0.4931, 0.9603, 0.7961], ["N", "2i", 0.0572, 0.2398, 0.09], ["N", "2i", 0.2169, 0.6441, 0.6533], ["N", "2i", 0.2445, 0.218, 0.3882], ["N", "2i", 0.2879, 0.5922, 0.3764], ["N", "2i", 0.3512, 0.4483, 0.9022], ["N", "2i", 0.4284, 0.9281, 0.2257], ["H", "2i", 0.0713, 0.3359, 0.8445], ["H", "2i", 0.137, 0.8752, 0.8313], ["H", "2i", 0.2005, 0.7864, 0.1345], ["H", "2i", 0.205, 0.1784, 0.6651], ["H", "2i", 0.208, 0.9733, 0.6018], ["H", "2i", 0.2273, 0.0053, 0.4267], ["H", "2i", 0.2443, 0.4047, 0.5527], ["H", "2i", 0.277, 0.59, 0.439], ["H", "2i", 0.296, 0.45, 0.848], ["H", "2i", 0.3, 0.67, 0.329], ["H", "2i", 0.3023, 0.8937, 0.9705], ["H", "2i", 0.44, 0.495, 0.9032]]}}, "values": {"formation_energy_eV_per_atom": -0.258, "energy_above_hull_meV_per_atom": 385, "cohesive_energy_eV_per_atom": 4.69, "band_gap_eV": 2.96, "gap_is_direct": false, "least_direct_gap_eV": 2.98, "density_g_per_cm3": 2.46, "volume_Å3_per_atom": 9.86, "magnetic_order": "none", "formation_energy_with_spin_orbit_eV_per_atom": -0.257, "band_gap_with_spin_orbit_eV": 2.95, "least_direct_gap_with_spin_orbit_eV": 2.97, "covalent_groups_of_non_metals_per_formula_unit": {"C6H6N2O": 2, "NO3": 2}, "dimensions_of_bonding": 0, "is_polar": false, "nearest_neighbours_Å": {"N–H": 1.02, "C–H": 1.08, "C–O": 1.24, "O–N": 1.25, "C–N": 1.32, "Hg–N": 2.22}, "neighbours": {"Hg": "2 N at 2.22 and 2.25 Å and 5 O at 2.39 to 2.75 Å [1 more O at 3.30 Å]", "C1, C4, C5, C6, C7 and C9": "1 H at 1.08 Å and 2 C at 1.38 to 1.39 Å (C–C–C 118 to 119°)", "C2 and C8": "1 H at 1.08 Å, 1 N at 1.33 to 1.34 Å and 1 C at 1.39 Å (N–C–C 122°)", "C3 and C10": "1 N at 1.34 Å and 2 C at 1.39 to 1.50 Å", "C11 and C12": "1 O at 1.24 to 1.25 Å, 1 N at 1.32 to 1.33 Å (O–C–N 122°) and 1 C at 1.50 Å", "O1, O4 and O7": "1 N at 1.25 to 1.26 Å", "O2, O3 and O8": "1 N at 1.25 to 1.26 Å and 1 Hg at 2.55 to 2.75 Å (N–O–Hg 91 to 101°)", "O5 and O6": "1 C at 1.24 to 1.25 Å and 1 Hg at 2.39 to 2.45 Å (C–O–Hg 112 to 116°)", "N1 and N3": "2 C at 1.33 to 1.34 Å (120° apart) and 1 Hg at 2.22 to 2.25 Å", "N2 and N6": "3 O at 1.25 to 1.26 Å", "N4 and N5": "2 H at 1.02 Å (118° apart) and 1 C at 1.32 to 1.33 Å", "H1, H2, H3, H4, H5, H6, H7 and H11": "1 C at 1.08 Å", "H8, H9 and H12": "1 N at 1.02 Å, facing 1 O at 1.84 to 1.95 Å (N–H···O 154 to 165°)", "H10": "1 N at 1.02 Å, facing 1 O at 2.04 Å (N–H···O 164°)"}, "lowest_mixture_of_other_formulas": [{"formula": "NH4HCO3", "space_group": "Pccn", "share_of_atoms": 0.513, "formation_energy_eV_per_atom": -0.965, "structure_is_from": "the Materials Project"}, {"formula": "C3H3O3N3", "space_group": "C2/c", "share_of_atoms": 0.205, "formation_energy_eV_per_atom": -0.711, "structure_is_from": "the Materials Project"}, {"formula": "C", "share_of_atoms": 0.205}, {"formula": "N2", "space_group": "P4_2/mnm", "share_of_atoms": 0.051, "formation_energy_eV_per_atom": -0.047, "structure_is_from": "the Materials Project"}, {"formula": "Hg", "share_of_atoms": 0.026}], "energy_above_that_mixture_meV_per_atom": 385}, "measured": ["Measured at 183 K: a = 6.659 Å, b = 9.537 Å, c = 13.695 Å, α = 73.83°, β = 86.71° and γ = 75.40° (Acta Crystallographica C, 2007; COD 2016345). The relaxed volume is 4.9% smaller. In the measured cell, the relaxed fractional coordinates put every atom but H within 0.25 Å of its measured place, and every H within 0.35 Å. A measured place of H is often rough, above all where it was found with X-rays, which hardly see H and put it too near the atom that it is bonded to."], "notes_on_the_results": {"notes": ["DFT reaches this structure both by itself and after a learned potential has taken the relaxation's first steps. No distortion of lower symmetry was looked for, except any that an order of spins or orbitals brings, so the crystal may be unstable against one.", "Through its 5 O, Hg shares an edge with 1 N, and a corner with 1 N. Through its 3 O, N2 shares a corner with 1 Hg. Through its 3 O, N6 shares an edge with 1 Hg. That count leaves out C.", "The strongest bonds, judged by their lengths, form separate HgC₁₂O₅N₅H₁₂ and NO₃ groups, and the shortest contact between those is O–H at 1.84 Å. That joins two of one kind of part, and not parts of different kinds. Between atoms other than H it is Hg–O at 2.75 Å.", "The formation energy is relative to solid Hg, graphite, O₂ molecules, N₂ molecules and H₂ molecules.", "No moments survive from a start with parallel spins.", "The band gap is indirect, from the zone-boundary point k = (0, 0, 0.5) to a point near k = (−0.42, 0.35, 0.32). The least direct gap lies at the zone-boundary point k = (0.5, 0.5, 0.5). Here k is in the reciprocal axes of the conventional cell."]}, "run_times": {"relaxation_and_ground_state": ["The learned potential PET-MAD, first guess at the structure, which DFT may not use (78 atoms): 83 s on 4 vCPUs (AMD EPYC).", "r²SCAN+rVV10 single point, 3 runs (78 atoms): from 11 s (12 k-points) to 41 s (18 k-points, spin-polarised) on 16 vCPUs (Intel Xeon), summing to 80 s.", "r²SCAN+rVV10 relaxation, 5 runs (78 atoms): from 21 s (18 k-points, 2 steps) to 2.2 min (18 k-points, 15 steps) on 16 vCPUs (Intel Xeon), summing to 4.3 min.", "r²SCAN+rVV10 single point with band energies, 3 runs (78 atoms, 18 k-points): from 20 s (bands at 15 k-points) to 47 s (bands at 64 k-points) on 16 vCPUs (Intel Xeon), summing to 93 s.", "r²SCAN+rVV10+SOC single point with band energies (78 atoms, 12 k-points, bands at 12 k-points): 25 s on 16 vCPUs (AMD EPYC).", "Together these used 2.1 vCPU-hours."]}}